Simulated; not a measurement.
{"defect": "interstitial In", "place": "5.4 Å into the amorphous In₃GaZn₂O₈ from interface 1, amorphous In₃GaZn₂O₈ under amorphous Al₂O₃", "stack": "amorphous Al₂O₃ on amorphous In₃GaZn₂O₈", "series": ["interstitial In in a stack of amorphous Al₂O₃ on amorphous In₃GaZn₂O₈, by its depth at interface 1, amorphous In₃GaZn₂O₈ under amorphous Al₂O₃"], "model": "The clean cell has 270 atoms and is 11.0 × 11.0 Å in the plane. It repeats 15 Å of amorphous In₃GaZn₂O₈ and 12 Å of amorphous Al₂O₃, with no vacuum. The periodic stack has 15 Å of amorphous In₃GaZn₂O₈ and 12 Å of amorphous Al₂O₃, with two abrupt interfaces and no hydrogen. Both glasses were melted and quenched together, with walls to keep their cations from mixing, on the learned potential NEP89, and then annealed on the learned potential PET-MAD, while a restraint kept the layers from polarising along the normal. This one was chosen from 8 that r²SCAN relaxed, by their energies, gaps, built-in fields and odd coordinations. It was quenched as InGaZnO₄, and In then replaced half of the Ga, evenly in depth and on the sites with more neighbours. r²SCAN aged it by keeping whichever of 882 local disturbances lowered it, and relaxed its atoms and its period at a fixed area. The glass rearranged on that replacement, with atoms moving by up to 2.1 Å, so a site may have other neighbours than in the InGaZnO₄ stack. It is one model of many possible local structures.", "method": "Plane-wave PAW DFT in our DFT code, with waves that fade out about a cutoff of 510 eV and end at 561, the one k-point (¼, ¼, ¼) and 0.01 eV of Gaussian smearing. The meta-GGA r²SCAN and the screened hybrid HSE06 each relaxed all the atoms, at a fixed lattice. The learned potential PET-MAD, which knows no charge, relaxed 72 starts near this site and proposed 28 forms. Rough neutral single points, and then the relaxed states' orbitals, suggested which charges could be stable with the Fermi level between about -0.1 and 2.5 eV on HSE06's scale below. No charge past ±4 was tried, nor past ±2 in a cell that differs from the clean one only by an O atom or an added H. r²SCAN relaxed the likeliest forms, and some that were built by rule, with the charge +3, +2, +1 or 0. In each charge that it held, it also relaxed any new form among the lowest two that another learned potential found from those forms and 32 or more distortions. That search had two rounds, whose starts and forms are counted together, repeats included. The second had more and other distortions, and handed up to twice as many forms to r²SCAN. HSE06 relaxed the lowest of them and further starts, with the charge +3 or +2. Each charge's lowest state was then solved again, in every functional, with a free spin and a search for lower electronic states. A charge counts only if it stays at the defect. Its periodic images are removed by this study's own solution of Komsa and Pasquarello's model, with a Gaussian charge and a fitted dipole between layers of calculated permittivity, lined up at the far atoms. As a check, HSE06 relaxed each state again in a cell of twice the area, without that search. A layer's band edges are calculated apart, in the same functional on a k-mesh, and lined up by the potential at its inner atoms. They are the bulk material's, and lack a thin layer's confinement, though a monolayer's are those of the lone sheet. A crystal's have r²SCAN's shift from spin–orbit coupling, which nothing else has, and a glass's lie in the tails of its bands. No energy has vibrations or temperature.", "known_errors": "Against 10 measured levels of dangling bonds at Si and SiC under SiO₂, HSE06 was 0.58 eV off on average (28% of the gap). That failed our check, as it did no better between like cases than predicting no change. On Si its +1/0 levels were on average 0.31 eV too low (28%), and its 0/−1 levels 0.13 eV too high (12%). On SiC those of a C adatom over a second-layer C, which may not be the measured centre, were 2.01 eV too high (62%). Against 46 measured levels of main-group defects in bulk crystals, placed in the middle of such stacks' channels, HSE06 gave a value for 43, and was 0.13 eV off on average (7% of the gap). That missed our marks, but beat predicting no change between like cases. Against 24 measured levels of transition metals placed likewise, HSE06 was 0.18 eV off on average (13% of the gap). That passed our check. Against 9 measured levels in insulators, which are less surely assigned, HSE06 gave a value for 7, and was 0.54 eV off on average (8% of the insulator's calculated gap), mostly too low. That missed our marks, but beat predicting no change between like cases. Against 36 measured valence offsets at insulators, HSE06 was 0.73 eV off on average (36% of their size), mostly too low. That missed our marks, but beat predicting no change between like cases. HSE06's isotropic hyperfine couplings were a median of 22% from 9 measured ones. That missed our marks, but beat predicting no change between like cases. A 4×4 k-mesh moved r²SCAN's formation energies of seven defects by up to 0.03 eV (about 1%) in a stack on Si that is 12 Å wide, and a Si vacancy's by 0.18 eV (about 5%) in one of 11 Å. The search for forms had one round unless the method says two, and it can miss a lower one, above all in a glass. After one round, a harder search put some charge over 0.1 eV lower in r²SCAN in 18 of 70 random defects, by 0.55 eV on average (19% of those formation energies) and up to 1.3. After two, a third round did so in 8 of 50 others, by 0.47 eV on average (23% of those formation energies) and up to 1.0. A state with fewer than two unpaired electrons had our DFT code's light search for lower electronic states, and its standard one lowered none of 180 such states. In 139 defects, VASP's r²SCAN levels on the same structures differed by 0.02 eV on average (0.8% of the first layer's HSE06 gap).", "notes": ["In HSE06 these atoms have left their sites in the clean stack, by up to 2.1 Å: in charge +3, In6 and Zn41. The energies and levels of such a charge include that rearrangement.", "In HSE06's charge +3 the stack has rebonded well beyond the defect, and an atom over 5 Å away has moved by over 1 Å. Its energy and levels include that rearrangement.", "In HSE06's charge +3 the added atom has pushed one of the stack's own over 2 Å away. The place given is the added atom's, and the trap may lie several Å from it.", "In HSE06's charge +3 the atoms that have moved or rebonded reach nearly or right across the cell, so that form may need its own periodic images. ", "None of the other charges that were tried gave HSE06 a deep level in that range. This cell can't show a shallow level.", "In HSE06 the valence band of amorphous Al₂O₃ reaches into the gap of amorphous In₃GaZn₂O₈, to 0.14 eV, so a level or a Fermi level under that lies in that band."], "conventions": "Edges, levels and orbitals count from each functional's own valence edge of amorphous In₃GaZn₂O₈, where that layer comes nearest to the defect. A formation energy has the Fermi level there, and exchanges atoms with tetragonal In. A solid element has its r²SCAN structure, a dense k-mesh, and no spin unless it's Cr, Mn, Fe, Co or Ni. A hybrid's energy for a metal is a doubtful zero, as the program often warned there of an unstable state, and its search lowered Co and Ni by 0.1 to 0.3 eV an atom. Atoms keep their numbers in the clean stack. The near atoms' places count from the defect's centre, with z across the layers. Each is at its periodic image nearest that, so a bond may cross the cell's edge. An IAO charge is an atom's charge in our DFT code's intrinsic atomic orbitals.", "band_edges_eV": {"HSE06": {"amorphous In₃GaZn₂O₈": {"valence": 0.0, "conduction": 2.26}, "amorphous Al₂O₃": {"valence": 0.14, "conduction": 5.57}}, "HISS": {"amorphous In₃GaZn₂O₈": {"valence": 0.0, "conduction": 3.19}, "amorphous Al₂O₃": {"valence": 0.05, "conduction": 6.55}}, "TASK": {"amorphous In₃GaZn₂O₈": {"valence": 0.0, "conduction": 2.07}, "amorphous Al₂O₃": {"valence": 0.02, "conduction": 6.14}}, "r²SCAN": {"amorphous In₃GaZn₂O₈": {"valence": 0.0, "conduction": 1.18}, "amorphous Al₂O₃": {"valence": 0.13, "conduction": 4.51}}}, "lowest held charges as the Fermi level rises through the gap of amorphous In₃GaZn₂O₈": {"HSE06": ["+3"], "HISS": ["+3"], "TASK": ["+3"], "r²SCAN": ["+3"]}, "charge_states": [{"charge": "+3", "formation_energy_eV": {"HSE06": -8.03, "HISS": -9.81, "r²SCAN": -6.04}, "in_HSE06": {"net_spin_moment_mu_B": 0, "atoms": [{"atom": "In271", "bonds_angstrom": {"O258": 2.101, "O103": 2.11, "O132": 2.164, "O248": 2.167, "O78": 2.368, "O266": 2.494}, "iao_charge": 1.23}, {"atom": "In3", "bonds_angstrom": {"O268": 2.077, "O103": 2.111, "O266": 2.162, "O246": 2.165, "O138": 2.197}, "iao_charge": 1.2, "iao_charge_in_the_clean_stack": 1.16}, {"atom": "O74", "bonds_angstrom": {"In12": 2.042, "Zn44": 2.046, "In10": 2.267}, "bond_angles_degrees": [93.5, 102.0, 150.5], "iao_charge": -0.97, "iao_charge_in_the_clean_stack": -0.92}, {"atom": "In6", "bonds_angstrom": {"O112": 2.041, "O85": 2.069, "O266": 2.137, "O224": 2.146, "O70": 2.331}, "iao_charge": 1.18, "iao_charge_in_the_clean_stack": 1.19}, {"atom": "O103", "bonds_angstrom": {"Zn41": 1.941, "In271": 2.11, "In3": 2.111, "In40": 2.182}, "bond_angles_degrees": [91.6, 100.9, 106.9, 111.4, 121.0, 125.2], "iao_charge": -0.95, "iao_charge_in_the_clean_stack": -0.92}, {"atom": "O258", "bonds_angstrom": {"Zn50": 1.988, "In271": 2.101, "In13": 2.226, "In23": 2.319}, "bond_angles_degrees": [82.7, 101.1, 110.5, 110.9, 117.6, 130.4], "iao_charge": -0.92, "iao_charge_in_the_clean_stack": -0.96}, {"atom": "In24", "bonds_angstrom": {"O195": 1.984, "O263": 2.063, "O91": 2.15, "O132": 2.196}, "bond_angles_degrees": [78.8, 93.8, 96.6, 102.3, 124.4, 160.7], "iao_charge": 1.19, "iao_charge_in_the_clean_stack": 1.16}, {"atom": "O248", "bonds_angstrom": {"Ga1": 1.829, "Zn54": 1.892, "In271": 2.167}, "bond_angles_degrees": [104.1, 127.7, 127.8], "iao_charge": -0.95, "iao_charge_in_the_clean_stack": -1.04}], "new_bonds_angstrom": {"In3–O246": 2.16, "In6–O70": 2.33, "In6–O112": 2.04, "Ga11–O264": 2.13, "Ga16–O198": 2.06, "In26–O214": 2.35, "In30–O127": 2.26, "In31–O218": 2.18, "In37–O64": 2.5, "In39–O72": 2.16, "In39–O242": 2.21, "Zn41–O119": 2.07, "Zn44–O104": 2.04, "Zn59–O138": 2.08, "O78–In271": 2.37, "O103–In271": 2.11, "O132–In271": 2.16, "Al169–O268": 2.09, "O248–In271": 2.17, "O258–In271": 2.1, "O266–In271": 2.49}, "broken_bonds_angstrom": {"In3–O74": 2.54, "In6–O103": 4.53, "In6–O258": 3.78, "In24–O248": 3.66, "In26–O198": 3.46, "In30–O78": 2.8, "In30–O218": 2.6, "In31–O112": 3.4, "In31–O206": 2.98, "In39–O70": 4.01, "In40–O246": 3.17, "Zn41–O132": 3.87, "Zn41–O248": 3.45, "Zn44–O264": 2.95, "Zn53–O81": 2.68, "Zn59–O266": 3.02, "O97–Al187": 2.37}, "largest_move_of_a_host_atom_angstrom": {"within 5 Å": 2.1, "beyond": 1.16}, "included_correction_for_periodic_images_eV": 0.35, "near_atoms_angstrom": {"In271": [0.0, 0.0, 0.0], "O258": [0.88, -1.45, -1.24], "O103": [-0.69, 0.74, 1.85], "O132": [0.99, 1.85, -0.52], "O248": [-1.61, 0.96, -1.09], "O78": [-1.1, -1.83, 1.03], "O266": [2.07, 0.17, 1.38], "In40": [-2.33, -0.63, 2.26], "Zn50": [2.67, -0.85, -1.86], "In3": [0.99, 0.84, 3.13], "In38": [3.0, 1.72, 0.28], "Ga18": [0.01, -2.52, 2.43], "Ga1": [-2.15, 2.7, -0.98], "Zn41": [-1.84, 2.29, 2.08], "O85": [1.58, -2.9, 1.52], "Zn54": [-2.9, 0.14, -2.21], "In13": [0.98, -3.54, -0.48], "O195": [2.04, 0.53, -3.07], "In24": [1.41, 2.36, -2.62], "O246": [0.49, -1.22, 3.58], "In10": [0.53, 3.79, 0.38], "In6": [3.18, -1.62, 1.76], "In23": [0.07, -2.49, -3.15], "O224": [3.8, -1.44, -0.29], "O74": [0.46, 3.26, 2.59], "O263": [1.32, 4.23, -1.77], "O91": [-0.08, 2.48, -4.16], "O138": [2.83, 1.95, 3.57], "O268": [-0.04, 1.44, 4.83], "Zn44": [2.41, 3.78, 2.9], "O112": [4.4, -1.06, 3.29], "In12": [-0.35, 3.5, 4.45], "O70": [4.52, -3.52, 1.74]}}, "higher_forms_without_the_electronic_search": {"HSE06": [{"eV_higher": 0.07, "net_spin_moment_mu_B": 0, "new_bonds_angstrom": {"In3–O246": 2.13, "In6–O70": 2.38, "In6–O112": 2.04, "Ga11–O264": 2.07, "Ga16–O198": 2.05, "In26–O214": 2.33, "In30–O127": 2.2, "In31–O106": 2.36, "In31–O218": 2.18, "In34–O256": 2.47, "In37–O64": 2.47, "In39–O72": 2.17, "In39–O242": 2.24, "In40–O206": 2.21, "Zn41–O119": 2.08, "Zn44–O104": 2.04, "Zn53–O78": 2.22, "Zn59–O138": 2.09, "O103–In271": 2.06, "O132–In271": 2.12, "Al169–O268": 2.06, "O248–In271": 2.16, "O258–In271": 2.07, "O266–In271": 2.46}, "broken_bonds_angstrom": {"In6–O103": 4.45, "In6–O258": 3.75, "In24–O248": 3.65, "In26–O198": 3.44, "In30–O78": 2.87, "In30–O218": 2.68, "In31–O112": 3.46, "In31–O206": 3.55, "In36–O206": 3.26, "In39–O70": 3.96, "In40–O246": 3.72, "Zn41–O132": 3.83, "Zn41–O248": 3.43, "Zn44–O264": 2.99, "Zn53–O81": 3.26, "Zn59–O266": 3.1, "O97–Al187": 2.51, "Al165–O222": 2.66}}], "r²SCAN": [{"eV_higher": 0.07, "net_spin_moment_mu_B": 0, "new_bonds_angstrom": {"In3–O246": 2.14, "In6–O70": 2.35, "In6–O112": 2.05, "Ga7–O117": 2.21, "Ga11–O264": 2.05, "Ga16–O198": 2.06, "In24–O231": 2.45, "In26–O214": 2.36, "In30–O127": 2.23, "In31–O106": 2.36, "In31–O218": 2.19, "In34–O256": 2.45, "In37–O64": 2.46, "In39–O72": 2.2, "In39–O242": 2.22, "In40–O206": 2.22, "Zn41–O119": 2.07, "Zn44–O104": 2.03, "Zn53–O78": 2.28, "Zn59–O138": 2.1, "O103–In271": 2.08, "O132–In271": 2.14, "Al169–O268": 2.05, "Al170–O222": 2.22, "O248–In271": 2.16, "O258–In271": 2.08, "O266–In271": 2.43}, "broken_bonds_angstrom": {"In6–O103": 4.5, "In6–O258": 3.77, "Ga18–O129": 3.28, "In24–O248": 3.72, "In26–O198": 3.41, "In30–O78": 2.82, "In30–O218": 2.56, "In31–O112": 3.48, "In31–O206": 3.5, "In36–O206": 3.2, "In39–O70": 4.04, "In40–O246": 3.71, "Zn41–O132": 3.84, "Zn41–O248": 3.43, "Zn44–O264": 3.01, "Zn53–O81": 3.22, "Zn59–O266": 3.18, "O97–Al187": 2.56, "Al165–O222": 2.79}}, {"eV_higher": 1.57, "net_spin_moment_mu_B": 0, "new_bonds_angstrom": {"Ga1–O242": 2.0, "Ga18–O193": 2.0, "In23–O238": 2.11, "In38–O138": 2.4, "Zn43–O104": 2.13, "O78–In271": 2.07, "O127–In271": 2.31, "O140–In271": 2.15, "Al170–O222": 2.2, "O248–In271": 2.1, "O258–In271": 2.13}, "broken_bonds_angstrom": {"Ga1–O248": 3.66, "Ga18–O78": 3.47, "In23–O258": 3.03, "In30–O140": 2.67, "O97–Al187": 2.52, "Al165–O222": 2.76}}, {"eV_higher": 1.95, "net_spin_moment_mu_B": 0, "new_bonds_angstrom": {"Ga18–O193": 2.0, "In23–O238": 2.12, "Zn43–O104": 2.12, "O78–In271": 2.05, "O127–In271": 2.1, "O140–In271": 2.17, "Al170–O222": 2.19, "O258–In271": 2.06}, "broken_bonds_angstrom": {"Ga18–O78": 3.49, "In23–O258": 3.05, "In30–O140": 2.84, "In33–O127": 2.81, "O97–Al187": 2.53, "Al165–O222": 2.76}}, {"eV_higher": 2.02, "net_spin_moment_mu_B": 0, "new_bonds_angstrom": {"Ga16–O198": 2.21, "In23–O127": 2.35, "In24–O64": 2.23, "In24–O110": 2.22, "In24–O231": 2.14, "In26–O214": 2.32, "In33–O242": 2.31, "In35–O65": 2.22, "In39–O117": 2.45, "Zn59–O138": 2.27, "O91–In271": 2.13, "O132–In271": 2.15, "Al170–O222": 2.23, "O195–In271": 2.19, "O248–In271": 2.12, "O258–In271": 2.11}, "broken_bonds_angstrom": {"In13–O258": 3.11, "In17–O64": 2.92, "Ga18–O129": 2.76, "In24–O91": 2.51, "In24–O132": 3.03, "In24–O248": 4.46, "In26–O198": 3.37, "In33–O67": 3.35, "In35–O91": 2.98, "Zn41–O132": 2.79, "Zn58–O256": 2.56, "O97–Al187": 2.59, "Al165–O222": 2.81}}]}}], "charges_tried_and_not_held": {"HSE06": {"+2": "an electron lay in the stack's own empty states, wholly or in part"}, "r²SCAN": {"0": "an electron lay in the stack's own empty states, wholly or in part"}}, "agreement_of_the_functionals": {"formation_energies_of_one_sign": "1 of 1"}, "run_times": ["r²SCAN relaxation in our DFT code (270 atoms): 64 s on 16 vCPUs (AMD EPYC).", "search of the defect's forms with the learned potential PET-MAD, 2 runs (271 atoms): 199 to 308 s each on 16 vCPUs (AMD EPYC, Intel Xeon).", "r²SCAN single point with a search for lower states in our DFT code (270 atoms): 129 s on 16 vCPUs (AMD EPYC).", "r²SCAN rough single points on the proposed forms in our DFT code, 8 runs (271 atoms): 91 to 233 s each on 16 vCPUs (AMD EPYC 9755, Intel Xeon 6975P-C, Intel Xeon Platinum 8124M, Intel Xeon Platinum 8375C, Intel Xeon Platinum 8488C).", "r²SCAN relaxation in our DFT code, 23 runs (270 to 271 atoms): 12 to 37 s each on one H100.", "relaxations with a learned potential, and not DFT, 2 runs (271 atoms): 10 to 19 s each on one shared H100.", "r²SCAN single point with a search for lower states in our DFT code (271 atoms): 18 s on one H100.", "HSE06 relaxation in our DFT code, 2 runs (270 to 540 atoms): 25 to 32 s each on one H200.", "HSE06 single point with a search for lower states in our DFT code (270 atoms): 598 s on 32 vCPUs (AMD EPYC).", "HSE06 relaxation in our DFT code, 4 runs (271 to 541 atoms): 21 to 71 s each on one H100.", "HSE06 single point with a search for lower states in our DFT code (271 atoms): 38 s on one H100.", "HISS single point with a search for lower states in our DFT code (271 atoms): 52 s on one H100.", "HISS single point with a search for lower states in our DFT code (270 atoms): 909 s on 32 vCPUs (Intel Xeon).", "TASK single point with a search for lower states in our DFT code (271 atoms): 13 s on one H100.", "TASK single point with a search for lower states in our DFT code (270 atoms): 136 s on 16 vCPUs (AMD EPYC)."]}